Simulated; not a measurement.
{"formula": "Ca2ZrRuO6", "space_group": "P2_1/c", "property": "relaxed structure and formation energy", "method": {"name": "r²SCAN", "program": "dft", "known_error": "On oxides and halides in our tests, it missed measured formation enthalpies by 0.07 eV per atom and volumes by 1% on average. Its competing phases and elements may have used any of our builds. Put on one zero, their energies agreed within 0.13 meV per atom in nine of ten, but about one magnetic run in fifty ended in another state."}, "notes": ["A learned potential took the relaxation's first steps, and DFT finished it. No distortion of lower symmetry was looked for, except any that an order of spins or orbitals brings, so the crystal may be unstable against one.", "The hull is built from a list of measured and predicted phases of these elements, in the same method. Most of those were relaxed by a learned potential and then loosely by DFT, which in a few left the potential's cell as it was.", "In our tests the cohesive energies of 22 transition metals missed by 0.4 eV per atom on average, and a compound carries its elements' errors in proportion.", "A label such as O1 counts that element's sites, in the structure's order.", "Our list of phases has no other structure of this formula, so none was compared.", "Without a U, r²SCAN can turn an insulating oxide or halide with moments into a metal.", "The calculation leaves out spin–orbit coupling, which is strong on Ru, and can change or remove the moments, and with them the order and any gap.", "r²SCAN can give a metal moments that are too large, or that the real one lacks, and can choose the wrong order."], "caution": "Some of these results are doubtful; see the notes after them.", "structure": {"cell": {"a": 5.487, "b": 5.652, "c": 9.482, "beta": 124.36}, "sites": [["Ca", "4e", 0.2682, 0.0554, 0.7527], ["Zr", "2a", 0, 0, 0], ["Ru", "2d", 0.5, 0, 0.5], ["O", "4e", 0.1595, 0.029, 0.2572], ["O", "4e", 0.2564, 0.6982, 0.0492], ["O", "4e", 0.3543, 0.2066, 0.0509]], "relaxed_in": "r²SCAN", "before_relaxation": {"source": "a calculated one from the Alexandria database", "space_group": "P2_1/c", "cell": {"a": 5.541, "b": 5.708, "c": 9.64, "beta": 124.61}, "sites": [["Ca", "4e", 0.2648, 0.053, 0.7511], ["Zr", "2a", 0, 0, 0], ["Ru", "2d", 0.5, 0, 0.5], ["O", "4e", 0.159, 0.0319, 0.2562], ["O", "4e", 0.2579, 0.6992, 0.0511], ["O", "4e", 0.3566, 0.2086, 0.0506]]}}, "values": {"formation_energy_eV_per_atom": -2.814, "energy_above_hull_meV_per_atom": 21, "cohesive_energy_eV_per_atom": 6.13, "band_gap_eV": 0.0, "states_at_fermi_level_per_eV_per_atom": 0.1, "unenhanced_sommerfeld_coefficient_mJ_per_K2_per_mol_of_atoms": 0.24, "density_g_per_cm3": 5.04, "volume_Å3_per_atom": 12.14, "magnetic_order": "ferromagnetic", "kind_of_order_is_decided_in_this_method": true, "net_moment_μB_per_formula_unit": 2.0, "dimensions_of_bonding": 3, "is_polar": false, "nearest_neighbours_Å": {"Ru–O": 1.99, "Zr–O": 2.08, "Ca–O": 2.34}, "neighbours": {"Ca": "8 O at 2.34 to 2.80 Å [1 more O at 3.23 Å]", "Zr": "6 O (4 at 2.08 and 2 at 2.09 Å) [ZrO₆ octahedron]", "Ru": "6 O (4 at 1.99 and 2 at 2.01 Å) [RuO₆ octahedron]", "O1": "1 Ru at 1.99 Å, 1 Zr at 2.08 Å (Ru–O–Zr 148°) and 2 Ca at 2.34 and 2.43 Å", "O2": "1 Ru at 1.99 Å, 1 Zr at 2.09 Å (Ru–O–Zr 150°) and 3 Ca (1 at 2.38, 1 at 2.60 and 1 at 2.80 Å)", "O3": "1 Ru at 2.01 Å, 1 Zr at 2.08 Å (Ru–O–Zr 149°) and 3 Ca (1 at 2.37, 1 at 2.59 and 1 at 2.73 Å)"}, "shortest_distances_of_other_pairs_Å": {"Ca–Ru": 3.17, "Ca–Zr": 3.2, "Ca–Ca": 3.82, "Zr–Ru": 3.91}, "lowest_mixture_of_other_formulas": [{"formula": "CaRuO3", "space_group": "Pnma", "share_of_atoms": 0.5, "formation_energy_eV_per_atom": -2.075, "structure_is_from": "the Materials Project"}, {"formula": "CaZrO3", "space_group": "Pnma", "share_of_atoms": 0.5, "formation_energy_eV_per_atom": -3.595, "structure_is_from": "the Materials Project"}], "energy_above_that_mixture_meV_per_atom": 21}, "notes_on_the_results": {"notes": ["The states at the Fermi level are averaged over about 0.1 eV. Its bands overlap so little that this average may be what gives it most of them, so they and the Sommerfeld coefficient are only rough.", "Through its 8 O, Ca shares faces with 1 Zr and 1 Ru, edges with 4 Ca, 2 Zr and 2 Ru, and corners with 6 Ca, 1 Zr and 1 Ru. Through its 6 O, Zr shares faces with 2 Ca, edges with 4 Ca, and corners with 2 Ca and 6 Ru. Through its 6 O, Ru shares faces with 2 Ca, edges with 4 Ca, and corners with 2 Ca and 6 Zr.", "The formation energy is relative to fcc Ca, ω-Zr (lower in r²SCAN than its usual form), hcp Ru and O₂ molecules.", "It has no gap, as the valence and conduction bands overlap, by at least 0.09 eV."]}, "run_times": {"relaxation_and_ground_state": ["The learned potential PET-MAD, first guess at the structure, which DFT may not use (20 atoms): 17 s on 4 vCPUs (AMD EPYC).", "r²SCAN single point (20 atoms, 36 k-points, spin-polarised): 31 s on 4 vCPUs (AMD EPYC).", "r²SCAN single point, 20 runs: from 8 s (20 atoms, 120 k-points, light settings) to 7.4 min (80 atoms, 128 k-points, spin-polarised) on 16 vCPUs (AMD EPYC), summing to 25 min.", "r²SCAN relaxation, 5 runs (spin-polarised): from 31 s (20 atoms, 160 k-points, 5 steps) to 5.7 min (40 atoms, 256 k-points, 8 steps) on 16 vCPUs, summing to 15 min.", "r²SCAN single point with band energies, 4 runs (20 atoms, 512 k-points, spin-polarised): from 47 s (bands at 15 k-points) to 95 s (bands at 272 k-points) on 16 vCPUs (AMD EPYC), summing to 4.4 min.", "Together these used 12 vCPU-hours."]}}